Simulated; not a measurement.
{"formula": "InMoO4", "space_group": "C2/c", "property": "refractive index and optical absorption", "method": {"name": "r²SCAN+U by independent particles, moved to HSE06's gap, without excitons, local fields, phonons or spin–orbit coupling", "program": "dft", "known_error": "We have no test on magnets, and in our tests on 54 other crystals with direct gaps over 1.2 eV, it missed the refractive index measured below the gap by 3% on average."}, "notes": ["Those differ slightly, which adds to the error of any difference between the runs, and can by itself fail a check.", "In a magnet one shift for all transitions is crude, and those within an ion's own shell, which colour many such crystals, are missing.", "Spin–orbit coupling, which is left out, may change the gap and this spectrum.", "The onsets share the error of HSE06's gap. In our one test on a magnet of a 4d or 5d metal HSE06's gap was about 2 eV wider than the measured one, and in 44 magnetic insulators of 3d metals it missed by 0.7 eV on average.", "The remaining notes are on the crystal's structure and ground state.", "The gap in r²SCAN+U may be too narrow, but a U on Mo or W can also open a gap in a crystal that is really a metal.", "r²SCAN+U can choose the wrong magnetic order, or give one to a crystal that really has none.", "A U can give moments to a compound with one d electron that really has none, as it does the metal SrVO₃, and VO₂, whose ions really pair."], "caution": "Some of these results are doubtful; see the notes after them.", "structure": {"cell": {"a": 6.893, "b": 10.992, "c": 4.949, "beta": 132.54}, "sites": [["In", "4e", 0, 0.1381, 0.25], ["Mo", "4e", 0, 0.6011, 0.25], ["O", "8f", 0.1663, 0.2959, 0.6614], ["O", "8f", 0.2427, 0.4642, 0.2308]], "relaxed_in": "r²SCAN+U (U = 2.7 eV on Mo)", "starting_structure": "a calculated one from the Alexandria database"}, "values": {"refractive_index_at_long_wavelengths": 2.37, "electronic_permittivity": 5.61, "refractive_index_at_589_nm": 2.55, "refractive_index_at_589_nm_by_polarisation": {"along b": 2.42, "nearly perpendicular to the bc plane": 2.53, "at 3° from c": 2.68}, "birefringence_at_long_wavelengths": 0.186, "birefringence_at_589_nm": 0.256, "abbe_number": null, "onset_of_direct_absorption_at_1_per_μm_eV": 2.25, "onset_above_band_gap_eV": 0.39, "onset_of_direct_absorption_at_10_per_μm_eV": 3.39, "direct_absorption_at_589_nm_per_μm": 0.54, "efficiency_of_an_ideal_solar_cell_0.5_μm_thick_by_direct_absorption_percent": 16.3}, "ground_state": {"method": "r²SCAN+U", "program": "dft", "energy_above_hull_meV_per_atom": 42, "magnetic_order": "antiferromagnetic"}, "notes_on_the_results": {"notes": ["Every transition is moved up by 0.39 eV, which makes the least direct gap 1.95 eV, as in HSE06. The band gap in HSE06 is 1.85 eV, and without phonons nothing is absorbed between the two.", "The transition across r²SCAN+U's least direct gap is forbidden or nearly so: its Kane energy 2|p|²/m is under 0.01 eV. The first transition at that point whose mean Kane energy is 1 eV or more lies 2.52 eV higher.", "Direct absorption that is under 1 per μm, but can still matter in a thick piece, begins at the least direct gap of 1.95 eV.", "Some polarisation reaches 1 per μm at 2.05 eV, and at 2.36 eV all of them do, a spread of 0.30 eV. The first polarisation lies at 62° from a and the last along b, 90° apart.", "Up to 9 eV, the mean ε₂, smoothed by 0.1 eV, has peaks of 6.1 at 5.5 eV and 7.1 at 8.1 eV.", "Light of 589 nm lies above the direct gap, so the index there is the real part of a complex one, which we haven't tested and which can change fast with the wavelength. The mean index rises by 0.0801 from 656 to 486 nm, for an Abbe number of 19.3, which doesn't count, since the crystal absorbs at or near those wavelengths.", "Sunlight (AM1.5G) offers 18.1 mA/cm² above the band gap of 1.85 eV, of which a film 500 nm thick on a mirror, with no reflection at its front, absorbs 11.5 by direct transitions. With only the radiative loss of a perfect absorber with that gap, a film's efficiency would be 16.3%.", "HSE06 can hold up moments and open a false gap in a compound of a 4d or 5d metal that is really a metal, as many ruthenates and molybdates are.", "The remaining notes are on the crystal's structure and ground state.", "Another structure of this formula, one from Alexandria in space group Cmmm, lies 33 meV per atom below the crystal.", "A U works against bonds between atoms of Mo or W, and favours moments in their place. In this crystal, atoms of Mo or W have moments, and their polyhedra share edges or faces. Not all such neighbours really bond. But if these do, their moments, their couplings and the gap may be false, and a form with shorter bonds may be more stable. An oxide may also seem much more stable than it is: of 36 with such moments, the U lowered the energy above the hull in 28, and by over 100 meV per atom in 11."]}, "run_times": {"this_property": ["HSE06 single point with band energies (24 atoms, 24 k-points, bands at 8 k-points, spin-polarised): 71 s on 16 vCPUs (AMD EPYC).", "PBEsol+U single point, 2 runs (24 atoms, 12 k-points, spin-polarised): 10 to 12 s each on 4 vCPUs (AMD EPYC).", "PBEsol+U search for the lowest filling of the orbitals (24 atoms, 12 k-points, spin-polarised, light settings): 93 s on 4 vCPUs (AMD EPYC).", "HSE06 single point with band energies (24 atoms, 24 k-points, bands at 8 k-points, spin-polarised): 6.2 min on 16 vCPUs (AMD EPYC).", "r²SCAN+U single point with independent-particle optics, 2 runs (24 atoms, 144 k-points, spin-polarised): 70 s (1 k-point for the optics, 53 empty bands) and 24 min (84 empty bands, k·p interpolation between the k-points) on 16 vCPUs (AMD EPYC).", "Together these used 8.9 vCPU-hours."]}}